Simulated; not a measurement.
{"formula": "Zn2MnN3", "space_group": "Cmc2_1", "property": "orbital make-up of the electronic states", "method": {"name": "r²SCAN, with Löwdin's projections of the states", "program": "our DFT code", "known_error": "In our tests on 61 crystals, our DFT code and VASP agreed within 0.05 eV on a centre and 1 point on a share nine times in ten, but another choice of orbitals often changes a share by 10 to 60% of itself, and typically moves a centre by 0.1 eV, or by 0.3 for an early metal's d and 0.7 for a metal's p."}, "notes": ["Our DFT code projects the states on free atoms' orbitals, made orthogonal by Löwdin's method, and our own script averages over energy, so counts and shares are approximate.", "A shell's centre is the mean energy of the middle 80% of its filled states, over all its element's atoms, and its marks are the means around their 10% and 90% points. Its count includes its share of the bonds, so a formally empty shell has one too.", "What a shell has below the lowest energy that is counted, as in the 2s bands of N, O and F, is left out, so its count can be short.", "In our tests against measurement (in arXiv:1505.05245 and arXiv:2007.11150), r²SCAN put the d states of Zn and Cd 1.6 to 3.2 eV too high.", "Energies are from the valence-band top, and states are counted down to −12 eV, or −17 for Zn 3d. A shell may have gaps between its marks, so its centre is a mean and needn't be a level. Weight in a distant band can pull a mark far out, and the centre too.", "The shares of the highest filled and the lowest empty state are means over any states that are degenerate with them. Those within 0.3 eV can differ, since a flatter band nearby can outweigh that state.", "The rest of the states lies in shells that aren't named, such as most elements' outer s, or in no orbital, as between the atoms. Most metals' empty p shells aren't projected on, so their neighbours' counts and shares take in part of that weight.", "The remaining notes are on the crystal's structure and ground state.", "r²SCAN can choose the wrong magnetic order, or give one to a crystal that really has none."], "caution": "The crystal's structure or ground state is in some doubt; see the notes after the results.", "values": {"filled_shells": {"Zn 3d": {"electrons_per_atom": 9.9, "centre_eV": -6.5, "lower_mark_eV": -7.2, "upper_mark_eV": -4.6}, "Mn 3d": {"electrons_per_atom": 5.1, "centre_eV": -4.08, "lower_mark_eV": -6.5, "upper_mark_eV": -1.3}, "N 2p": {"electrons_per_atom": 4.5, "centre_eV": -4.03, "lower_mark_eV": -7.0, "upper_mark_eV": -1.4}}, "shares_within_0.3_eV_of_the_valence_band_top_percent": {"N 2p": 55, "Mn 3d": 34, "Zn 3d": 4, "the rest": 6}, "shares_within_0.3_eV_of_the_conduction_band_bottom_percent": {"Mn 3d": 57, "N 2p": 30, "Zn 3d": 1, "the rest": 12}, "shares_of_the_highest_filled_state_percent": {"N 2p": 57, "Mn 3d": 34, "Zn 3d": 4, "the rest": 5}, "shares_of_the_lowest_empty_state_percent": {"Mn 3d": 59, "N 2p": 29, "Zn 3d": 1, "the rest": 10}}, "structure": {"cell": {"a": 9.449, "b": 5.494, "c": 5.17}, "sites": [["Zn", "8b", 0.1647, 0.1677, 0], ["Mn", "4a", 0, 0.3343, 0.4875], ["N", "4a", 0, 0.3613, 0.8431], ["N", "8b", 0.1522, 0.1814, 0.3894]], "relaxed_in": "r²SCAN", "starting_structure": "a calculated one from the Alexandria database"}, "ground_state": {"method": "r²SCAN", "program": "our DFT code", "energy_above_hull_meV_per_atom": 40, "magnetic_order": "antiferromagnetic"}, "notes_on_the_results": {"notes": ["The remaining notes are on the crystal's structure and ground state.", "Without a U, the gap in r²SCAN of a compound with moments on an open d shell can be several times too narrow."]}, "run_times": {"this_property": ["Our DFT code, r²SCAN single point with density of states (24 atoms, 108 k-points, 660-point k-mesh for the density of states, spin-polarised): 1.8 min on 16 vCPUs (AMD EPYC)."]}}